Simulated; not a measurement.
{"series": "Binding of H₂PO₄⁻, to give M(II) with 3 × phosphate, at a net charge of −1", "what_changes": "the element M", "about": "These values are gathered from the members' own records, and the series may have further members that aren't given here. A pair of members is compared in the methods that have both. The methods disagree on it if two put it in opposite orders, each by more than any stated margin, and it's otherwise too close to tell if one is within that margin. Signs are counted likewise. A percentage is null where the mean size is within the margin. Agreement between methods doesn't show that they're right.", "quantities": [{"quantity": "log₁₀ K of binding, with 12 outer waters", "methods_and_checks": ["Single points in def2-TZVPD and SMD water, with any CCSD(T) in a local approximation (DLPNO) and near its basis limit, on B3LYP-D4's structures and vibrations of the lowest forms that a learned potential proposed, at 25 °C. Any CCSD(T) has ωB97M-V's outer waters. All methods share their arrangements, which scatter by about 6 kJ/mol a solute, so small differences between members may be chance. Against 553 binding constants that were measured, or follow from measured constants, ωB97M-V's values with 12 outer waters were 2.5 powers of ten off on average (50% of their mean size), with a mean error of +1.8. The other methods' average misses were: PBE0-D3(BJ) 3.3, r²SCAN-D4 2.9, CCSD(T) 2.5 (on 131). Between like-charged cases that differ only in the ion or the ligand, the 2741 changes were off by 67% of their measured mean size, and 92% of the 1754 of a power of ten or more had the right sign. Within one oxidation state, the 2708 changes were off by 67% of their measured mean size, and 92% of the 1736 of a power of ten or more had the right sign. The check of ωB97M-V, whose marks were 2 powers of ten, 50% and 85%, was missed."], "members": [{"member": "Co", "note": "[Co(H₂PO₄)₂(H₂O)₄] + H₂PO₄⁻ ⇌ [Co(H₂PO₄)₃(H₂O)₃]⁻ + H₂O.", "ωB97M-V": -1.2, "PBE0-D3(BJ)": -1.3, "r²SCAN-D4": -2.4}, {"member": "Ni", "note": "[Ni(H₂PO₄)₂(H₂O)₄] + H₂PO₄⁻ ⇌ [Ni(H₂PO₄)₃(H₂O)₃]⁻ + H₂O.", "ωB97M-V": 1.4, "PBE0-D3(BJ)": 2.0, "r²SCAN-D4": 1.2}, {"member": "Cu", "note": "[Cu(H₂PO₄)₂(H₂O)₃] + H₂PO₄⁻ ⇌ [Cu(H₂PO₄)₃(H₂O)₂]⁻ + H₂O. Its record lists a doubt.", "ωB97M-V": 2.0, "PBE0-D3(BJ)": 2.5, "r²SCAN-D4": 1.8}, {"member": "Zn", "note": "[Zn(H₂PO₄)₂(H₂O)₃] + H₂PO₄⁻ ⇌ [Zn(H₂PO₄)₃(H₂O)₃]⁻.", "ωB97M-V": -1.0, "PBE0-D3(BJ)": -2.5, "r²SCAN-D4": -3.3}], "agreement": {"margin": 0.5, "all methods": {"on_each_member's_sign": {"agree": 4, "disagree": 0}, "on_each_pair's_order": {"agree": 4, "disagree": 0, "too_close_to_tell": 2}}, "PBE0-D3(BJ) against ωB97M-V": {"on_each_member's_sign": {"agree": 4, "disagree": 0}, "on_each_pair's_order": {"agree": 4, "disagree": 0, "too_close_to_tell": 2}, "mean_difference": -0.125, "mean_absolute_difference_as_percent_of_the_mean_size": 48.2, "mean_absolute_difference_in_changes_between_members_as_percent_of_their_mean_size": 57.5}, "r²SCAN-D4 against ωB97M-V": {"on_each_member's_sign": {"agree": 4, "disagree": 0}, "on_each_pair's_order": {"agree": 5, "disagree": 0, "too_close_to_tell": 1}, "mean_difference": -0.975, "mean_absolute_difference_as_percent_of_the_mean_size": 69.6, "mean_absolute_difference_in_changes_between_members_as_percent_of_their_mean_size": 60.8}}}, {"quantity": "log₁₀ K of binding, with no outer waters", "methods_and_checks": ["Single points in def2-TZVPD and SMD water, with any CCSD(T) in a local approximation (DLPNO) and near its basis limit, on B3LYP-D4's structures and vibrations of the lowest forms that a learned potential proposed, at 25 °C. Each species' form was chosen by ωB97M-V, allowing for outer waters, and so needn't be its lowest without them, or in another method. Against 553 binding constants that were measured, or follow from measured constants, ωB97M-V's values with no outer waters were 9.3 powers of ten off on average (185% of their mean size), with a mean error of +9.3. The other methods' average misses were: PBE0-D3(BJ) 10.0, r²SCAN-D4 10.1, LC-ωPBE-D3(BJ) 10.4, CCSD(T) 9.1 (on 188). Between like-charged cases that differ only in the ion or the ligand, the 2741 changes were off by 121% of their measured mean size, and 93% of the 1754 of a power of ten or more had the right sign. Within one oxidation state, the 2708 changes were off by 120% of their measured mean size, and 93% of the 1736 of a power of ten or more had the right sign. The check of ωB97M-V, whose marks were 2 powers of ten, 50% and 85%, was missed."], "members": [{"member": "Co", "note": "[Co(H₂PO₄)₂(H₂O)₄] + H₂PO₄⁻ ⇌ [Co(H₂PO₄)₃(H₂O)₃]⁻ + H₂O.", "ωB97M-V": 4.2, "PBE0-D3(BJ)": 4.6, "r²SCAN-D4": 4.7, "LC-ωPBE-D3(BJ)": 4.6}, {"member": "Ni", "note": "[Ni(H₂PO₄)₂(H₂O)₄] + H₂PO₄⁻ ⇌ [Ni(H₂PO₄)₃(H₂O)₃]⁻ + H₂O.", "ωB97M-V": 3.7, "PBE0-D3(BJ)": 3.6, "r²SCAN-D4": 3.8, "LC-ωPBE-D3(BJ)": 3.6}, {"member": "Cu", "note": "[Cu(H₂PO₄)₂(H₂O)₄] + H₂PO₄⁻ ⇌ [Cu(H₂PO₄)₃(H₂O)₂]⁻ + 2 H₂O. Its record lists a doubt.", "ωB97M-V": 5.2, "PBE0-D3(BJ)": 7.6, "r²SCAN-D4": 6.5, "LC-ωPBE-D3(BJ)": 7.3}, {"member": "Zn", "note": "[Zn(H₂PO₄)₂(H₂O)₃] + H₂PO₄⁻ ⇌ [Zn(H₂PO₄)₃(H₂O)₃]⁻.", "ωB97M-V": 3.6, "PBE0-D3(BJ)": 3.4, "r²SCAN-D4": 4.6, "LC-ωPBE-D3(BJ)": 3.0}], "agreement": {"margin": 0.5, "all methods": {"on_each_member's_sign": {"agree": 4, "disagree": 0}, "on_each_pair's_order": {"agree": 3, "disagree": 1, "too_close_to_tell": 2}}, "PBE0-D3(BJ) against ωB97M-V": {"on_each_member's_sign": {"agree": 4, "disagree": 0}, "on_each_pair's_order": {"agree": 4, "disagree": 0, "too_close_to_tell": 2}, "mean_difference": 0.625, "mean_absolute_difference_as_percent_of_the_mean_size": 18.6, "mean_absolute_difference_in_changes_between_members_as_percent_of_their_mean_size": 156.6}, "r²SCAN-D4 against ωB97M-V": {"on_each_member's_sign": {"agree": 4, "disagree": 0}, "on_each_pair's_order": {"agree": 3, "disagree": 0, "too_close_to_tell": 3}, "mean_difference": 0.725, "mean_absolute_difference_as_percent_of_the_mean_size": 17.4, "mean_absolute_difference_in_changes_between_members_as_percent_of_their_mean_size": 77.4}, "LC-ωPBE-D3(BJ) against ωB97M-V": {"on_each_member's_sign": {"agree": 4, "disagree": 0}, "on_each_pair's_order": {"agree": 4, "disagree": 0, "too_close_to_tell": 2}, "mean_difference": 0.45, "mean_absolute_difference_as_percent_of_the_mean_size": 19.2, "mean_absolute_difference_in_changes_between_members_as_percent_of_their_mean_size": 162.3}}}, {"quantity": "the product's shortest bond from the centre to that ligand, in Å", "methods_and_checks": ["B3LYP-D4 in C-PCM water, with no outer waters. Each species' form was chosen by ωB97M-V, allowing for outer waters, and so needn't be its lowest without them, or in another method."], "members": [{"member": "Co", "note": "In [Co(H₂PO₄)₃(H₂O)₃]⁻.", "B3LYP-D4": 2.053}, {"member": "Ni", "note": "In [Ni(H₂PO₄)₃(H₂O)₃]⁻.", "B3LYP-D4": 2.049}, {"member": "Cu", "note": "In [Cu(H₂PO₄)₃(H₂O)₂]⁻.", "B3LYP-D4": 1.952}, {"member": "Zn", "note": "In [Zn(H₂PO₄)₃(H₂O)₃]⁻.", "B3LYP-D4": 2.061}]}]}